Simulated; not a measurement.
{"material": "amorphous SiO₂/largely crystalline HfO₂ with an oxide layer of 50% Ge and 50% In", "family": "dipole layers between amorphous silica and largely crystalline hafnia", "design": {"dopant": "In", "codopant": "Ge", "share": 50}, "added_cations_1e14_per_cm2": {"Ge": 3.63, "In": 3.63}, "method": "Learned potentials made this structure. NEP89 quenched the two films, and PET-MAD relaxed them, and then, with every mass set to 25 u, melted the middle of the stack at 5000 K, held it at 3200 K for 4.5 ps, cooled it to 1400 K in 9 ps and then to 100 K, and relaxed it. r²SCAN at 500 eV (PAW, Γ point, dipole correction) then relaxed it for up to 12 steps, towards 0.12 eV/Å. Atoms tagged 0 stayed where the potentials put them, and those tagged 2 moved as one body. The undoped stacks' and crystalline oxides' values were calculated beforehand in the DFT code, with the same PAW files. A threshold shift is the vacuum step of a blank, which is the same stack with a layer of HfO₂, less this stack's.", "check_against_measurements": "This method missed its check: for six elements, differences between mean shifts were 0.32 V off, where 0.25 was allowed and predicting no change gives 0.44. That supports a large change's direction, and not its size. The other quantities are unchecked. No measured shift was compared for Ge. No measured shift was compared for In.", "limits": "There is no silicon channel, gate metal or fixed charge, and the layer was put at the interface by hand. The potentials have no explicit long-range electrostatics. PET-MAD's energies favour large dipoles more than r²SCAN's do, so it probably exaggerates differences between layers. The slab's free faces can set its gap. The melt's height is fixed by an assumed volume for each oxide, which the added thickness mostly repeats.", "note": "This is one small glass. Its step scatters from glass to glass by 0.6 to 1.2 V, depending on the layer, so only the mean of many is a prediction. A state's shares are as the DFT code divides it among the atoms, and another division would give other shares.", "zero_of_the_shifts": "The blank only adds HfO₂ to HfO₂, which should shift nothing, yet its vacuum step lies 0.26 ± 0.05 V from that of the stack with no layer, for an unknown cause. So the zero of these shifts is unsure by about that much, and those from the blank were mostly more negative than the measured ones. This layer's mean shift is negative from the blank and positive from the stack with no layer, so the calculation doesn't show which way it moves a threshold.", "threshold_shift_of_all_cells_V": {"mean": -0.031, "standard_error": 0.067, "cells": 126, "mean_from_the_stack_with_no_layer": 0.234}, "r2SCAN": {"vacuum_step_hafnia_less_silica_eV": -1.298, "slab_gap_eV": 3.053, "highest_filled_state_shares": {"O": 0.95, "Si": 0.0, "Hf": 0.0, "In": 0.04, "Ge": 0.0}, "lowest_empty_state_shares": {"O": 0.54, "Si": 0.03, "Hf": 0.09, "In": 0.28, "Ge": 0.06}, "threshold_shift_V": 0.564, "largest_force_left_eV_per_angstrom": 0.079, "dopants": {"Ge": {"effective_coordination_number": 4.42, "oxygen_bond_angstrom": 1.798, "share_of_its_oxygens_on_Si": 0.12, "share_of_its_oxygens_on_Hf": 0.88}, "In": {"effective_coordination_number": 4.05, "oxygen_bond_angstrom": 2.086, "share_of_its_oxygens_on_Si": 0.38, "share_of_its_oxygens_on_Hf": 0.5}}, "Si_O_Si_bridges": 43, "oxygens_on_one_Si": 11, "O_O_bonds": 0}, "structure_from_the_learned_potentials": {"cell_angstrom": [10.5, 10.5, 29.0], "elements": "O O Si O O O O O O O Si O O O Si Si O O Si Si O O Si Si O O Si O Si Si O Si Si Si Si Si O Si Si O Si O Si O O O O O Si O O O O O O Si O O O O O O O Si O O Si O O O O O O Hf Hf Hf O O O Hf O O O O O Hf O O O Hf Hf Hf O O O Hf O O O O O Hf O O O O O O O Hf O O O O Hf O Hf O O Hf Hf O O O Hf O O O O O Hf O Hf Hf Hf Hf O Hf O O O Hf O Hf O O In O O In O O In In Ge Ge O O Ge O O O O O O Ge", "tags": "1010001011010010111101101000001110001111111110101111000010000010000101112211222121112211111212222121121221212212111112122111222222211112111222211111111111111111111111", "positions_angstrom": [[8.44, 8.905, 10.018], [10.096, 2.97, 6.12], [1.228, 9.542, 11.153], [10.276, 7.886, 8.243], [8.275, 9.634, 7.6], [0.673, 5.413, 7.362], [8.514, 4.904, 10.401], [6.567, 9.819, 5.455], [1.271, 6.41, 9.808], [1.055, 0.506, 11.779], [7.968, 6.648, 6.469], [10.384, 3.702, 14.932], [10.433, 0.871, 7.664], [6.603, 4.826, 8.461], [6.505, 7.442, 12.143], [10.237, 1.318, 6.11], [5.049, 2.031, 12.65], [10.042, 1.704, 13.367], [8.838, 1.67, 12.225], [1.057, 1.072, 13.285], [8.426, 7.992, 5.613], [3.534, 1.022, 10.862], [6.184, 3.19, 12.411], [3.906, 7.888, 8.019], [2.405, 2.035, 13.258], [9.047, 0.356, 5.486], [1.273, 0.52, 8.496], [5.052, 3.951, 6.639], [8.095, 9.594, 5.987], [8.754, 8.41, 8.552], [6.282, 3.661, 10.85], [3.922, 8.052, 11.135], [3.216, 2.211, 9.782], [2.573, 0.771, 5.956], [4.541, 2.48, 7.09], [5.128, 10.182, 6.12], [2.604, 8.862, 11.677], [3.183, 3.995, 18.113], [8.871, 9.098, 11.552], [7.971, 8.065, 12.374], [6.931, 4.976, 10.095], [5.343, 8.541, 11.757], [3.544, 2.086, 12.12], [3.223, 3.364, 11.022], [2.43, 5.117, 13.544], [2.347, 10.496, 7.391], [7.594, 2.502, 12.911], [4.578, 6.407, 7.87], [9.634, 3.739, 10.162], [0.452, 3.97, 11.015], [6.468, 6.325, 10.928], [9.096, 2.296, 10.764], [7.896, 7.128, 8.038], [5.435, 1.147, 6.802], [3.135, 2.264, 6.294], [9.962, 4.317, 7.082], [8.511, 0.095, 12.038], [4.354, 2.448, 8.697], [2.32, 7.533, 7.78], [6.473, 6.124, 6.112], [8.878, 5.3, 6.359], [1.109, 0.936, 5.275], [4.053, 8.328, 9.56], [0.96, 6.769, 8.256], [9.624, 3.639, 8.529], [4.681, 8.892, 7.005], [5.628, 5.337, 7.262], [1.787, 1.937, 9.116], [3.78, 10.468, 5.196], [10.443, 8.704, 11.679], [9.57, 2.591, 18.046], [1.148, 9.84, 9.572], [5.593, 5.769, 21.793], [6.848, 2.267, 23.375], [4.298, 5.827, 13.752], [5.328, 2.24, 19.599], [8.316, 5.771, 21.98], [5.594, 2.267, 21.793], [5.556, 0.518, 23.75], [3.023, 7.563, 18.308], [5.554, 7.524, 23.749], [1.697, 0.714, 20.407], [3.028, 9.666, 18.828], [9.652, 0.535, 19.916], [0.301, 4.019, 23.741], [9.432, 7.519, 22.268], [5.912, 0.703, 18.1], [9.492, 5.566, 18.172], [9.938, 8.504, 17.826], [0.861, 9.616, 19.725], [5.836, 0.767, 16.104], [6.85, 9.266, 23.375], [7.553, 9.466, 18.87], [3.068, 2.27, 21.989], [5.597, 9.264, 21.791], [9.431, 4.019, 22.267], [0.302, 0.518, 23.742], [5.906, 9.579, 15.161], [8.318, 9.268, 21.981], [4.534, 3.992, 20.25], [6.639, 7.48, 19.84], [4.18, 7.522, 22.279], [1.304, 10.441, 14.391], [7.998, 7.517, 23.798], [2.743, 4.019, 23.801], [7.22, 5.24, 19.098], [5.555, 4.021, 23.75], [4.254, 7.575, 20.096], [7.996, 4.019, 23.793], [1.593, 9.268, 23.374], [7.657, 3.951, 16.83], [0.301, 7.519, 23.742], [0.313, 6.836, 15.223], [7.477, 7.286, 16.744], [5.408, 5.805, 19.721], [9.714, 3.987, 20.119], [8.15, 0.83, 18.464], [0.344, 5.763, 21.785], [3.685, 0.42, 16.319], [1.594, 5.767, 23.373], [6.85, 5.769, 23.374], [9.578, 7.313, 20.17], [4.763, 0.459, 20.257], [1.945, 8.615, 16.778], [9.431, 0.52, 22.269], [3.066, 9.272, 21.989], [2.742, 0.52, 23.804], [3.067, 5.771, 21.987], [0.341, 2.267, 21.787], [7.997, 0.518, 23.796], [4.182, 0.52, 22.28], [7.956, 0.995, 16.429], [5.868, 7.676, 15.752], [8.224, 7.344, 18.593], [5.551, 9.195, 19.458], [4.183, 4.021, 22.278], [1.756, 4.015, 19.162], [0.642, 2.247, 19.621], [5.751, 2.609, 15.396], [0.343, 9.264, 21.787], [8.314, 2.268, 21.98], [1.595, 2.268, 23.373], [2.74, 7.519, 23.802], [0.456, 5.848, 19.584], [3.354, 2.195, 18.571], [6.092, 6.978, 13.645], [9.104, 2.626, 15.86], [1.371, 6.336, 17.685], [5.576, 4.424, 13.22], [1.927, 5.28, 11.382], [2.682, 3.979, 16.588], [3.822, 7.562, 14.85], [2.846, 9.333, 15.052], [1.324, 4.98, 15.391], [8.481, 4.046, 18.622], [5.926, 4.039, 16.378], [7.342, 2.516, 19.284], [4.935, 8.199, 17.599], [2.798, 0.635, 17.85], [3.713, 6.527, 11.748], [1.604, 7.669, 19.776], [5.26, 5.525, 15.719], [1.054, 0.795, 17.983], [3.702, 5.618, 18.481], [5.045, 3.704, 17.88], [0.465, 7.605, 16.736]]}, "structure_after_r2SCAN": {"cell_angstrom": [10.5, 10.5, 29.0], "elements": "O O Si O O O O O O O Si O O O Si Si O O Si Si O O Si Si O O Si O Si Si O Si Si Si Si Si O Si Si O Si O Si O O O O O Si O O O O O O Si O O O O O O O Si O O Si O O O O O O Hf Hf Hf O O O Hf O O O O O Hf O O O Hf Hf Hf O O O Hf O O O O O Hf O O O O O O O Hf O O O O Hf O Hf O O Hf Hf O O O Hf O O O O O Hf O Hf Hf Hf Hf O Hf O O O Hf O Hf O O In O O In O O In In Ge Ge O O Ge O O O O O O Ge", "tags": "1010001011010010111101101000001110001111111110101111000010000010000101112211222121112211111212222121121221212212111112122111222222211112111222211111111111111111111111", "positions_angstrom": [[8.448, 8.933, 10.013], [10.096, 2.97, 6.12], [1.178, 9.621, 11.159], [10.276, 7.886, 8.243], [8.275, 9.634, 7.6], [0.673, 5.413, 7.362], [8.495, 4.945, 10.386], [6.567, 9.819, 5.455], [1.234, 6.426, 9.809], [0.954, 0.624, 11.686], [7.968, 6.648, 6.469], [10.019, 4.057, 14.703], [10.433, 0.871, 7.664], [6.603, 4.826, 8.461], [6.439, 7.51, 12.071], [10.237, 1.318, 6.11], [4.984, 2.104, 12.635], [9.96, 1.795, 13.341], [8.743, 1.718, 12.214], [0.974, 1.164, 13.203], [8.426, 7.992, 5.613], [3.496, 1.065, 10.863], [6.112, 3.275, 12.415], [3.906, 7.888, 8.019], [2.326, 2.122, 13.205], [9.047, 0.356, 5.486], [1.273, 0.52, 8.496], [5.052, 3.951, 6.639], [8.095, 9.594, 5.987], [8.754, 8.41, 8.552], [6.256, 3.714, 10.852], [3.872, 8.149, 11.106], [3.195, 2.238, 9.76], [2.573, 0.771, 5.956], [4.541, 2.48, 7.09], [5.128, 10.182, 6.12], [2.576, 8.98, 11.687], [2.901, 4.201, 17.895], [8.83, 9.142, 11.559], [7.909, 8.104, 12.356], [6.911, 5.014, 10.086], [5.319, 8.638, 11.663], [3.485, 2.158, 12.092], [3.189, 3.416, 10.974], [2.253, 5.211, 13.434], [2.347, 10.496, 7.391], [7.514, 2.558, 12.943], [4.578, 6.407, 7.87], [9.575, 3.744, 10.152], [0.401, 3.932, 10.994], [6.433, 6.384, 10.87], [8.97, 2.332, 10.75], [7.896, 7.128, 8.038], [5.435, 1.147, 6.802], [3.135, 2.264, 6.294], [9.962, 4.317, 7.082], [8.437, 0.136, 12.048], [4.354, 2.448, 8.697], [2.32, 7.533, 7.78], [6.473, 6.124, 6.112], [8.878, 5.3, 6.359], [1.109, 0.936, 5.275], [3.998, 8.402, 9.531], [0.96, 6.769, 8.256], [9.624, 3.639, 8.529], [4.681, 8.892, 7.005], [5.628, 5.337, 7.262], [1.775, 1.952, 9.09], [3.78, 10.468, 5.196], [10.407, 8.781, 11.712], [9.278, 2.793, 17.768], [1.132, 9.84, 9.565], [5.284, 5.983, 21.521], [6.539, 2.481, 23.102], [4.125, 5.911, 13.651], [5.044, 2.462, 19.35], [8.007, 5.985, 21.707], [5.284, 2.482, 21.52], [5.247, 0.732, 23.477], [2.737, 7.774, 18.045], [5.245, 7.738, 23.476], [1.364, 0.909, 20.124], [2.679, 9.869, 18.583], [9.338, 0.755, 19.651], [-0.008, 4.234, 23.469], [9.123, 7.734, 21.995], [5.669, 0.926, 17.84], [9.2, 5.799, 17.919], [9.75, 8.788, 17.606], [0.539, 9.78, 19.462], [5.558, 0.959, 15.862], [6.541, 9.48, 23.102], [7.276, 9.688, 18.632], [2.759, 2.484, 21.716], [5.287, 9.479, 21.519], [9.121, 4.234, 21.994], [-0.007, 0.733, 23.469], [5.322, 9.752, 14.883], [8.009, 9.483, 21.708], [4.215, 4.212, 19.988], [6.365, 7.688, 19.584], [3.871, 7.736, 22.007], [1.22, 10.494, 14.248], [7.688, 7.732, 23.525], [2.433, 4.234, 23.529], [6.924, 5.467, 18.8], [5.245, 4.236, 23.477], [3.973, 7.795, 19.834], [7.686, 4.234, 23.521], [1.284, 9.482, 23.102], [7.411, 4.132, 16.575], [-0.009, 7.734, 23.469], [0.035, 7.1, 14.949], [7.295, 7.652, 16.473], [5.12, 6.023, 19.455], [9.402, 4.198, 19.844], [7.861, 1.053, 18.187], [0.035, 5.978, 21.513], [3.441, 0.679, 16.161], [1.285, 5.981, 23.101], [6.54, 5.984, 23.102], [9.312, 7.573, 19.898], [4.459, 0.672, 19.975], [1.762, 8.812, 16.486], [9.122, 0.734, 21.996], [2.756, 9.486, 21.716], [2.432, 0.734, 23.531], [2.757, 5.985, 21.715], [0.032, 2.482, 21.514], [7.688, 0.732, 23.524], [3.873, 0.734, 22.008], [7.675, 1.16, 16.133], [5.628, 7.846, 15.554], [7.957, 7.587, 18.354], [5.276, 9.408, 19.222], [3.873, 4.236, 22.005], [1.453, 4.242, 18.916], [0.323, 2.443, 19.346], [5.406, 2.8, 15.243], [0.034, 9.479, 21.514], [8.005, 2.483, 21.708], [1.286, 2.483, 23.101], [2.431, 7.734, 23.53], [0.175, 6.054, 19.304], [3.068, 2.422, 18.357], [5.94, 7.077, 13.55], [8.852, 2.8, 15.563], [1.073, 6.568, 17.391], [5.492, 4.525, 13.182], [1.823, 5.295, 11.361], [2.409, 4.187, 16.364], [3.591, 7.597, 14.69], [2.873, 9.51, 14.86], [1.023, 5.235, 15.237], [8.195, 4.261, 18.347], [5.684, 4.217, 16.208], [7.059, 2.744, 19.02], [4.674, 8.395, 17.375], [2.488, 0.867, 17.637], [3.658, 6.622, 11.679], [1.326, 7.842, 19.523], [5.071, 5.734, 15.612], [0.751, 1.071, 17.684], [3.406, 5.832, 18.232], [4.776, 3.918, 17.685], [0.226, 7.903, 16.438]]}, "run_times": ["melt and quench of 2 cells with the learned potential PET-MAD, 64 runs (166 atoms): 2,093 to 8,731 s each on 4 vCPUs (AMD EPYC, Intel Xeon).", "r²SCAN relaxation, 128 runs (166 atoms): 123 to 1,197 s each on 16 vCPUs (AMD EPYC, Intel Xeon).", "HSE06 single point, 4 runs (166 atoms): 577 to 977 s each on 16 vCPUs (AMD EPYC, Intel Xeon)."]}